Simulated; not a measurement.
{"material": "amorphous SiO₂/largely crystalline HfO₂ with an oxide layer of 50% B and 50% Sc", "family": "dipole layers between amorphous silica and largely crystalline hafnia", "design": {"dopant": "B", "codopant": "Sc", "share": 50}, "added_cations_1e14_per_cm2": {"B": 3.63, "Sc": 3.63}, "method": "Learned potentials made this structure. NEP89 quenched the two films, and PET-MAD relaxed them, and then, with every mass set to 25 u, melted the middle of the stack at 5000 K, held it at 3200 K for 4.5 ps, cooled it to 1400 K in 9 ps and then to 100 K, and relaxed it. r²SCAN at 500 eV (PAW, Γ point, dipole correction) then relaxed it for up to 12 steps, towards 0.12 eV/Å. Atoms tagged 0 stayed where the potentials put them, and those tagged 2 moved as one body. The undoped stacks' and crystalline oxides' values were calculated beforehand in the DFT code, with the same PAW files. A threshold shift is the vacuum step of a blank, which is the same stack with a layer of HfO₂, less this stack's.", "check_against_measurements": "This method missed its check: for six elements, differences between mean shifts were 0.32 V off, where 0.25 was allowed and predicting no change gives 0.44. That supports a large change's direction, and not its size. The other quantities are unchecked. No measured shift was compared for B. Measured with Sc alone, in other stacks: −0.05 V for a whole film of its oxide, with fixed charge taken out (Adachi et al., ECS Transactions 11(4), 157, 2007).", "limits": "There is no silicon channel, gate metal or fixed charge, and the layer was put at the interface by hand. The potentials have no explicit long-range electrostatics. PET-MAD's energies favour large dipoles more than r²SCAN's do, so it probably exaggerates differences between layers. The slab's free faces can set its gap. The melt's height is fixed by an assumed volume for each oxide, which the added thickness mostly repeats.", "note": "This is one small glass. Its step scatters from glass to glass by 0.6 to 1.2 V, depending on the layer, so only the mean of many is a prediction. A state's shares are as the DFT code divides it among the atoms, and another division would give other shares.", "zero_of_the_shifts": "The blank only adds HfO₂ to HfO₂, which should shift nothing, yet its vacuum step lies 0.26 ± 0.05 V from that of the stack with no layer, for an unknown cause. So the zero of these shifts is unsure by about that much, and those from the blank were mostly more negative than the measured ones. This layer's mean shift is negative from the blank and positive from the stack with no layer, so the calculation doesn't show which way it moves a threshold.", "threshold_shift_of_all_cells_V": {"mean": -0.208, "standard_error": 0.075, "cells": 126, "mean_from_the_stack_with_no_layer": 0.061}, "r2SCAN": {"vacuum_step_hafnia_less_silica_eV": -1.568, "slab_gap_eV": 4.209, "highest_filled_state_shares": {"Si": 0.0, "O": 0.94, "Hf": 0.04, "Sc": 0.0, "B": 0.02}, "lowest_empty_state_shares": {"Si": 0.0, "O": 0.39, "Hf": 0.61, "Sc": 0.0, "B": 0.0}, "threshold_shift_V": -0.297, "largest_force_left_eV_per_angstrom": 0.05, "dopants": {"B": {"effective_coordination_number": 2.98, "oxygen_bond_angstrom": 1.373, "share_of_its_oxygens_on_Si": 0.42, "share_of_its_oxygens_on_Hf": 0.5}, "Sc": {"effective_coordination_number": 4.79, "oxygen_bond_angstrom": 2.067, "share_of_its_oxygens_on_Si": 0.54, "share_of_its_oxygens_on_Hf": 0.38}}, "Si_O_Si_bridges": 41, "oxygens_on_one_Si": 14, "O_O_bonds": 0}, "structure_from_the_learned_potentials": {"cell_angstrom": [10.5, 10.5, 29.0], "elements": "Si O O O O Si O Si O O O O O O O O Si O O O O Si Si O Si Si Si Si O O O O O O O O O Si O O O Si Si O O O Si O Si Si Si Si O O Si O O O O O O O Si Si O O Si Si O Si O O O O O O O Hf O O O O O O Hf Hf Hf Hf Hf Hf Hf O O Hf Hf Hf Hf Hf Hf Hf Hf Hf Hf O O O O O Hf O O O Hf O O Hf O O O O O O O O O O O O O Hf O O Hf O O O O O Hf O O O O O O O O Sc O O Sc B B O O O O O Sc O Sc B O B", "tags": "00000110011001011111111110001000100000011011111001110100100101001111111022111212111212111222212111111221221221112122111222122212221122221112211211111111111111111111", "positions_angstrom": [[9.438, 1.567, 7.519], [3.667, 6.087, 7.678], [10.252, 8.343, 5.898], [7.912, 2.169, 7.672], [0.241, 3.894, 8.8], [1.307, 1.997, 12.689], [0.848, 0.702, 13.589], [0.986, 3.529, 7.427], [6.335, 0.138, 7.433], [6.301, 6.042, 12.23], [7.556, 10.472, 10.871], [3.45, 8.221, 9.202], [4.907, 9.695, 5.542], [2.821, 2.354, 13.165], [9.073, 8.654, 8.398], [2.148, 5.433, 13.319], [0.915, 6.12, 12.496], [6.632, 2.287, 11.844], [0.667, 7.629, 12.988], [4.404, 0.156, 13.529], [2.899, 9.222, 12.069], [5.996, 7.157, 11.084], [6.834, 2.615, 13.425], [1.466, 1.951, 11.054], [10.293, 5.028, 9.907], [6.342, 1.71, 7.789], [2.511, 9.424, 8.612], [1.383, 8.343, 6.102], [7.454, 4.162, 13.658], [2.467, 2.821, 7.549], [5.47, 8.047, 7.482], [5.261, 2.635, 6.972], [0.07, 3.063, 12.918], [9.355, 0.16, 6.738], [1.267, 4.969, 6.753], [10.402, 2.577, 6.663], [9.43, 6.233, 9.138], [3.481, 10.419, 5.953], [10.253, 1.352, 8.913], [1.721, 10.282, 9.684], [5.116, 6.534, 9.848], [2.72, 5.62, 6.432], [3.946, 1.631, 14.12], [9.485, 4.132, 11.033], [6.095, 1.823, 9.376], [5.414, 8.441, 11.928], [2.244, 5.075, 14.937], [7.583, 8.795, 6.153], [6.082, 9.27, 6.618], [6.346, 1.092, 10.79], [4.397, 9.744, 12.123], [8.804, 7.653, 9.625], [2.229, 6.995, 5.668], [10.088, 0.377, 11.233], [9.071, 9.065, 6.809], [2.196, 9.582, 5.383], [10.013, 5.352, 13.017], [1.453, 8.596, 7.708], [3.56, 4.339, 5.765], [7.303, 7.516, 10.185], [3.37, 10.364, 7.594], [9.491, 8.426, 10.857], [4.518, 7.212, 8.491], [3.714, 2.834, 6.452], [8.917, 9.545, 13.07], [0.939, 5.77, 10.875], [8.924, 9.821, 11.492], [6.694, 5.647, 13.768], [3.196, 1.53, 15.582], [0.649, 0.882, 10.154], [4.948, 0.306, 11.028], [3.457, 1.497, 5.522], [0.327, 9.822, 21.59], [3.831, 2.048, 21.799], [1.041, 4.034, 15.333], [9.616, 2.023, 16.127], [9.069, 0.516, 19.564], [7.33, 0.575, 23.179], [4.707, 6.144, 18.772], [7.326, 9.821, 21.592], [1.911, 5.88, 19.245], [7.04, 6.288, 18.577], [2.0, 3.366, 20.068], [5.578, 6.982, 23.61], [9.767, 4.2, 16.193], [3.829, 0.574, 23.178], [9.213, 1.962, 18.147], [7.21, 10.095, 19.432], [8.936, 7.342, 18.23], [2.078, 8.413, 22.075], [9.079, 3.166, 22.095], [9.077, 4.54, 23.564], [2.08, 1.725, 23.614], [6.69, 8.52, 15.949], [5.579, 8.412, 22.075], [0.258, 9.806, 19.44], [2.202, 2.126, 17.226], [5.348, 2.232, 18.108], [7.6, 4.54, 19.425], [3.527, 4.775, 19.487], [3.962, 9.814, 19.409], [7.328, 5.832, 23.189], [3.828, 5.832, 23.189], [5.583, 8.712, 19.911], [9.078, 6.981, 23.61], [5.577, 9.786, 23.542], [8.386, 9.369, 15.437], [2.076, 4.54, 23.563], [5.58, 3.164, 22.095], [3.421, 8.936, 17.559], [8.26, 3.813, 17.652], [3.589, 1.026, 18.199], [0.328, 5.831, 23.188], [7.467, 6.966, 14.428], [3.826, 4.572, 21.61], [0.329, 0.575, 23.178], [0.155, 8.417, 17.981], [0.744, 0.909, 18.184], [5.58, 3.569, 16.528], [0.327, 4.573, 21.608], [5.578, 4.54, 23.563], [7.329, 4.574, 21.609], [2.105, 9.105, 19.952], [0.329, 2.05, 21.799], [9.081, 9.785, 23.543], [2.077, 6.981, 23.608], [7.245, 1.309, 17.975], [3.829, 7.296, 21.793], [0.327, 7.295, 21.791], [9.079, 8.411, 22.075], [7.507, 8.812, 17.814], [0.388, 3.564, 17.803], [2.08, 3.164, 22.095], [9.079, 1.724, 23.617], [7.328, 7.295, 21.792], [7.33, 2.05, 21.8], [5.714, 3.548, 19.658], [9.143, 3.234, 19.954], [0.461, 4.622, 19.56], [5.581, 1.725, 23.617], [2.08, 9.787, 23.543], [9.291, 5.816, 19.509], [9.037, 8.556, 19.957], [3.824, 9.82, 21.59], [5.325, 2.509, 14.083], [3.468, 3.479, 17.978], [5.694, 7.054, 16.816], [1.626, 8.1, 16.566], [5.179, 9.76, 16.116], [2.024, 6.403, 15.799], [9.354, 0.521, 14.666], [9.952, 4.125, 12.327], [5.763, 6.527, 18.042], [5.518, 0.709, 19.632], [3.014, 9.059, 15.294], [0.384, 8.94, 15.19], [9.459, 6.168, 16.57], [3.555, 4.256, 15.414], [1.764, 9.319, 13.677], [7.892, 1.59, 14.021], [9.399, 7.967, 14.249], [4.93, 4.328, 15.588], [5.493, 5.299, 14.77], [3.904, 9.294, 16.305]]}, "structure_after_r2SCAN": {"cell_angstrom": [10.5, 10.5, 29.0], "elements": "Si O O O O Si O Si O O O O O O O O Si O O O O Si Si O Si Si Si Si O O O O O O O O O Si O O O Si Si O O O Si O Si Si Si Si O O Si O O O O O O O Si Si O O Si Si O Si O O O O O O O Hf O O O O O O Hf Hf Hf Hf Hf Hf Hf O O Hf Hf Hf Hf Hf Hf Hf Hf Hf Hf O O O O O Hf O O O Hf O O Hf O O O O O O O O O O O O O Hf O O Hf O O O O O Hf O O O O O O O O Sc O O Sc B B O O O O O Sc O Sc B O B", "tags": "00000110011001011111111110001000100000011011111001110100100101001111111022111212111212111222212111111221221221112122111222122212221122221112211211111111111111111111", "positions_angstrom": [[9.438, 1.567, 7.519], [3.667, 6.087, 7.678], [10.252, 8.343, 5.898], [7.912, 2.169, 7.672], [0.241, 3.894, 8.8], [1.239, 1.969, 12.667], [0.829, 0.634, 13.517], [0.986, 3.529, 7.427], [6.335, 0.138, 7.433], [6.342, 5.924, 12.138], [7.566, 10.383, 10.804], [3.45, 8.221, 9.202], [4.907, 9.695, 5.542], [2.751, 2.349, 13.138], [9.073, 8.654, 8.398], [2.206, 5.339, 13.229], [0.97, 6.045, 12.439], [6.652, 2.157, 11.811], [0.728, 7.551, 12.915], [4.27, 0.098, 13.376], [2.889, 9.08, 11.909], [6.006, 7.086, 11.053], [6.825, 2.472, 13.39], [1.416, 1.958, 11.038], [10.276, 5.018, 9.887], [6.342, 1.71, 7.789], [2.511, 9.424, 8.612], [1.383, 8.343, 6.102], [7.491, 4.018, 13.587], [2.467, 2.821, 7.549], [5.47, 8.047, 7.482], [5.261, 2.635, 6.972], [-0.053, 2.979, 12.885], [9.355, 0.16, 6.738], [1.267, 4.969, 6.753], [10.402, 2.577, 6.663], [9.43, 6.233, 9.138], [3.481, 10.419, 5.953], [10.253, 1.352, 8.913], [1.727, 10.288, 9.681], [5.11, 6.496, 9.825], [2.72, 5.62, 6.432], [3.891, 1.566, 14.015], [9.442, 4.143, 11.01], [6.087, 1.8, 9.37], [5.417, 8.343, 11.934], [2.305, 4.938, 14.834], [7.583, 8.795, 6.153], [6.082, 9.27, 6.618], [6.349, 0.994, 10.736], [4.369, 9.635, 12.01], [8.795, 7.638, 9.604], [2.229, 6.995, 5.668], [10.078, 0.324, 11.21], [9.071, 9.065, 6.809], [2.196, 9.582, 5.383], [10.058, 5.3, 13.001], [1.453, 8.596, 7.708], [3.56, 4.339, 5.765], [7.294, 7.502, 10.155], [3.37, 10.364, 7.594], [9.508, 8.366, 10.839], [4.518, 7.212, 8.491], [3.714, 2.834, 6.452], [8.911, 9.432, 13.025], [0.957, 5.707, 10.829], [8.926, 9.756, 11.459], [6.737, 5.514, 13.668], [3.201, 1.382, 15.489], [0.636, 0.864, 10.146], [4.962, 0.175, 10.921], [3.457, 1.497, 5.522], [0.42, 9.656, 21.396], [3.924, 1.882, 21.605], [1.111, 3.879, 15.184], [9.686, 1.888, 15.973], [9.15, 0.352, 19.395], [7.423, 0.41, 22.985], [4.829, 5.995, 18.652], [7.418, 9.655, 21.398], [2.011, 5.725, 19.072], [7.142, 6.13, 18.36], [2.08, 3.195, 19.866], [5.67, 6.816, 23.416], [9.817, 4.043, 15.992], [3.922, 0.408, 22.984], [9.284, 1.81, 17.991], [7.296, 9.933, 19.244], [9.024, 7.196, 18.031], [2.171, 8.247, 21.881], [9.172, 3.0, 21.901], [9.169, 4.374, 23.37], [2.172, 1.56, 23.42], [6.753, 8.366, 15.776], [5.671, 8.246, 21.881], [0.339, 9.642, 19.258], [2.241, 2.009, 17.138], [5.412, 2.067, 17.942], [7.681, 4.396, 19.227], [3.627, 4.63, 19.312], [4.041, 9.657, 19.225], [7.42, 5.666, 22.995], [3.92, 5.667, 22.995], [5.664, 8.549, 19.721], [9.17, 6.815, 23.416], [5.67, 9.621, 23.348], [8.506, 9.174, 15.392], [2.169, 4.374, 23.37], [5.672, 2.998, 21.902], [3.516, 8.834, 17.353], [8.343, 3.666, 17.475], [3.638, 0.894, 18.087], [0.42, 5.666, 22.994], [7.516, 6.833, 14.306], [3.919, 4.406, 21.416], [0.422, 0.41, 22.984], [0.245, 8.262, 17.804], [0.803, 0.76, 18.027], [5.665, 3.43, 16.377], [0.42, 4.408, 21.414], [5.671, 4.374, 23.369], [7.421, 4.408, 21.415], [2.19, 8.932, 19.763], [0.421, 1.884, 21.605], [9.174, 9.619, 23.349], [2.17, 6.816, 23.414], [7.329, 1.149, 17.803], [3.921, 7.13, 21.599], [0.42, 7.129, 21.597], [9.171, 8.245, 21.881], [7.562, 8.645, 17.656], [0.462, 3.423, 17.622], [2.173, 2.998, 21.901], [9.172, 1.558, 23.423], [7.421, 7.129, 21.598], [7.423, 1.884, 21.606], [5.815, 3.374, 19.486], [9.23, 3.087, 19.768], [0.552, 4.479, 19.371], [5.674, 1.559, 23.423], [2.172, 9.621, 23.349], [9.386, 5.666, 19.3], [9.129, 8.39, 19.767], [3.916, 9.655, 21.396], [5.288, 2.412, 13.974], [3.582, 3.336, 17.822], [5.732, 6.948, 16.672], [1.734, 7.978, 16.417], [5.263, 9.633, 15.883], [2.072, 6.234, 15.735], [9.365, 0.367, 14.581], [9.908, 4.088, 12.298], [5.851, 6.397, 17.883], [5.605, 0.541, 19.449], [3.121, 8.844, 15.081], [0.48, 8.85, 15.076], [9.516, 6.035, 16.343], [3.613, 4.115, 15.303], [1.817, 9.266, 13.556], [7.812, 1.418, 14.04], [9.496, 7.809, 14.181], [4.987, 4.191, 15.464], [5.523, 5.184, 14.652], [3.995, 9.15, 16.086]]}, "run_times": ["melt and quench of 2 cells with the learned potential PET-MAD, 64 runs (164 atoms): 2,344 to 6,112 s each on 4 vCPUs (AMD EPYC, Intel Xeon).", "r²SCAN relaxation, 128 runs (164 atoms): 100 to 1,274 s each on 16 vCPUs (AMD EPYC, Intel Xeon).", "HSE06 single point, 4 runs (164 atoms): 484 to 896 s each on 16 vCPUs (AMD EPYC, Intel Xeon)."]}